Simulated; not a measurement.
{"formula": "YFeO3", "space_group": "Pnma", "property": "vacancy", "of": {"defect": "O vacancy", "site": ["O", "8d", 0.1958, 0.558, 0.6929], "charge": 0}, "method": {"name": "r²SCAN+U (U = 2.5 eV on Fe) supercell, relaxed in a fixed cell", "program": "dft", "known_error": ""}, "notes": ["It is in an antiferromagnetic supercell of 80 atoms that repeats every 10.6 Å.", "With a U, the energy of elemental O has a shift that is fitted to measured formation enthalpies.", "In the compound the chemical potential of O is at most its element's, and wherever it is lower, the vacancy costs less by as much.", "Only the neutral defect was calculated, though in a crystal with a gap a charged one may cost less.", "An element's sites are numbered in the order in which the structure lists them.", "The remaining notes are on the crystal's structure and ground state.", "In our tests on oxides, the gap in r²SCAN with a U missed measured ones by 0.5 eV on average, and was about as often too wide as too narrow.", "r²SCAN+U can choose the wrong magnetic order, or give one to a crystal that really has none."], "values": {"formation_energy_with_its_atom_put_in_its_element_eV": 4.99, "element_as": "O₂'s fitted energy", "change_of_net_moment_muB": 0.0}, "structure": {"cell": {"a": 5.602, "b": 7.628, "c": 5.286}, "sites": [["Y", "4c", 0.0687, 0.25, 0.4811], ["Fe", "4a", 0, 0, 0], ["O", "4c", 0.459, 0.25, 0.6128], ["O", "8d", 0.1958, 0.558, 0.6929]], "relaxed_in": "r²SCAN+U (U = 2.5 eV on Fe)", "starting_structure": "a measured one from the Crystallography Open Database"}, "ground_state": {"method": "r²SCAN+U", "program": "dft", "energy_above_hull_meV_per_atom": 0, "magnetic_order": "antiferromagnetic"}, "notes_on_the_results": {"notes": ["Of the sites that DFT relaxed, the cheapest is O2.", "Relaxing moves the nearest atoms: 2 Fe by 0.01 Å outwards on average; 1 Y by 0.11 Å outwards.", "The crystal's gap in r²SCAN+U is 2.69 eV, and the vacancy leaves 1.0 electrons in it, about 0.5 eV above the valence band, and 2.0 electrons in it, about 1.2 eV above the valence band. Further filled levels lie up to about 0.2 eV above the valence band.", "Taken as a simple anion's, the vacancy frees two electrons. A U can hold them on single atoms, so relaxations were started with them on chosen atoms, and with none chosen. In the lowest, they go mainly to 2 Fe at 2.0 Å from the empty site. The moment within those atoms' spheres is 3.3 to 3.5 μB, against 3.9 in the crystal. Every start ended in that state. Other placements may be lower.", "A learned potential (PET-OMat) gave DFT its first guesses. It also pushed the atoms around this vacancy to look for other minima, and the lowest that it reached in that way led DFT to the same energy as another starting structure. Also relaxed: O1, 0.10 eV higher (its largest move is Y's 0.10 Å and its highest filled level lies about 1.3 eV above the valence band)."]}, "run_times": {"this_property": ["The learned potential PET-OMat, relaxations of a supercell with a vacancy (79 atoms, 2 defect positions): 35 s on 16 vCPUs (Intel Xeon).", "r²SCAN+U relaxation in a fixed cell, 13 runs (8 k-points, spin-polarised): from 41 s (80 atoms, 5 steps) to 12 min (79 atoms, 8 steps) on 16 vCPUs, summing to 49 min.", "r²SCAN+U single point (20 atoms, 32 k-points, spin-polarised): 21 s on 4 vCPUs (AMD EPYC).", "r²SCAN+U single point, 3 runs (spin-polarised): from 12 s (20 atoms, 64 k-points) to 4.2 min (79 atoms, 16 k-points) on 16 vCPUs, summing to 5.1 min.", "Together these used 15 vCPU-hours.", "Its runs, timed or not, include those on the perfect crystal, but not any shared ones behind its element's energy."]}}